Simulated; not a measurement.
{"formula": "K3Dy2HoS6", "space_group": "C2/m", "property": "orbital make-up of the electronic states", "method": {"name": "r²SCAN+rVV10, with Löwdin's projections of the states", "program": "our DFT code", "known_error": "In our tests on 61 crystals, our DFT code and VASP agreed within 0.05 eV on a centre and 1 point on a share nine times in ten, but another choice of orbitals often changes a share by 10 to 60% of itself, and typically moves a centre by 0.1 eV, or by 0.3 for an early metal's d and 0.7 for a metal's p."}, "notes": ["Our DFT code projects the states on free atoms' orbitals, made orthogonal by Löwdin's method, and our own script averages over energy, so counts and shares are approximate.", "A shell's centre is the mean energy of the middle 80% of its filled states, over all its element's atoms, and its marks are the means around their 10% and 90% points. Its count includes its share of the bonds, so a formally empty shell has one too.", "Energies are from the valence-band top, and states are counted down to −17 eV. A shell may have gaps between its marks, so its centre is a mean and needn't be a level. Weight in a distant band can pull a mark far out, and the centre too.", "The shares of the highest filled and the lowest empty state are means over any states that are degenerate with them. Those within 0.3 eV can differ, since a flatter band nearby can outweigh that state.", "The rest of the states lies in shells that aren't named, such as most elements' outer s, or in no orbital, as between the atoms. Most metals' empty p shells aren't projected on, so their neighbours' counts and shares take in part of that weight.", "The d shells of Dy and Ho are wide enough to take in part of the neighbours' states, so their weight in the filled states can be too high.", "The remaining notes are on the crystal's structure and ground state.", "Dy and Ho are calculated as trivalent, with their 4f electrons held in the core, so those moments and levels are left out. Their PAW files are pslibrary's, regenerated with an added f projector that was set by agreement with VASP.", "The gap in r²SCAN+rVV10 is usually too narrow, but the 4f levels that are left out, above all Pr's and Tb's, can really lie inside a wide gap, and make the real one narrower still."], "values": {"filled_shells": {"K 3p": {"electrons_per_atom": 6.0, "centre_eV": -12.75, "lower_mark_eV": -12.9, "upper_mark_eV": -12.4}, "Dy 5d": {"electrons_per_atom": 1.8, "centre_eV": null, "lower_mark_eV": null, "upper_mark_eV": -1.2}, "Ho 5d": {"electrons_per_atom": 1.8, "centre_eV": null, "lower_mark_eV": null, "upper_mark_eV": -1.2}, "S 3p": {"electrons_per_atom": 4.9, "centre_eV": -1.48, "lower_mark_eV": -2.6, "upper_mark_eV": -0.5}}, "shares_within_0.3_eV_of_the_valence_band_top_percent": {"S 3p": 96, "Dy 5d": 1, "Ho 5d": 1, "the rest": 2}, "shares_within_0.3_eV_of_the_conduction_band_bottom_percent": {"Dy 5d": 50, "Ho 5d": 23, "S 3p": 8, "the rest": 19}, "shares_of_the_highest_filled_state_percent": {"S 3p": 99, "the rest": 1}, "shares_of_the_lowest_empty_state_percent": {"Dy 5d": 50, "Ho 5d": 24, "S 3p": 7, "the rest": 19}}, "structure": {"cell": {"a": 6.944, "b": 12.029, "c": 7.625, "beta": 107.68}, "sites": [["K", "2a", 0, 0, 0], ["K", "4g", 0, 0.3331, 0], ["Dy", "4h", 0, 0.1666, 0.5], ["Ho", "2d", 0, 0.5, 0.5], ["S", "4i", 0.2358, 0, 0.7039], ["S", "8j", 0.234, 0.3339, 0.7038]], "relaxed_in": "r²SCAN+rVV10", "starting_structure": "a calculated one from the Alexandria database"}, "ground_state": {"method": "r²SCAN+rVV10", "program": "our DFT code", "energy_above_hull_meV_per_atom": 0, "magnetic_order_without_4f_moments": "none"}, "notes_on_the_results": {"notes": ["Part of Dy 5d lies far down, among the s bands, which pull its lower mark down to −11.1 eV, and can pull its centre too, which comes out at −2.93 eV, so neither is given as a value.", "Part of Ho 5d lies far down, among the s bands, which pull its lower mark down to −11.1 eV, and can pull its centre too, which comes out at −2.96 eV, so neither is given as a value.", "The highest energy at which K 3p holds most of the states is −12.56 eV, and the next band begins 0.60 eV above that."]}, "run_times": {"this_property": ["Our DFT code, r²SCAN+rVV10 single point with density of states (12 atoms, 100 k-points, 800-point k-mesh for the density of states): 58 s on 16 vCPUs (Intel Xeon)."]}}